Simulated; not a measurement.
{"formula": "BiVO4", "space_group": "Pbcn", "property": "point defect", "of": {"defect": "Mo on V's site"}, "method": {"name": "HSE06 supercell at one k-point, with the atoms held where r²SCAN left them after a search in PBEsol, and corrected for its size", "program": "VASP 6.6.1, with our DFT code for the band gap and the permittivities, and pydefect 0.10.1 for the correction", "known_error": "Twenty donors' levels were 0.13 eV from measured ones on average, but the eight deeper than 0.1 eV were 0.3 off and the worst 1.2."}, "notes": ["Charges from +1 to −1 were calculated, in a supercell of 96 atoms whose images lie 10.6 Å apart. There, at one mean-value k-point, away from Γ, VASP relaxed ten defect structures with PBEsol, and then, with r²SCAN, the best at each charge that the defect held. A relaxation stops, often at its first step in the second functional, once it is predicted to gain under 4 meV more in the first or 8 meV in the second, and that gain is counted. One that runs out of steps may have up to 50 meV left. The size correction (after Kumagai and Oba) uses a static permittivity taken as 34 to 189 by axis. In our DFT code's perturbation theory with r²SCAN a polar vibration is too near zero in frequency to fix the permittivity, and that vibration is taken as real and very soft.", "Only the nearest neighbours are listed, so longer bonds may be left out.", "In such a compound of Bi and V, HSE06's gap may be too wide as well as too narrow, and the levels' depths err with it.", "The remaining notes are on the crystal's structure and ground state.", "A real form can lie above another if it is made at high pressure or temperature. DFT can also misrank two forms, as r²SCAN puts rutile above anatase, and hcp Co above bcc.", "With spin–orbit coupling a gap in r²SCAN is usually too narrow, so it needn't be nearer the real one than the gap without."], "caution": "Some of these results are doubtful; see the notes after them.", "values": {"host_band_gap_eV": 3.73, "stable_charges": null, "transition_levels": [{"charges": "+1/0", "above_valence_band_eV": null, "below_conduction_band_eV": null}]}, "structure": {"cell": {"a": 5.023, "b": 11.979, "c": 5.307}, "sites": [["Bi", "4c", 0, 0.1148, 0.25], ["V", "4c", 0, 0.3935, 0.25], ["O", "8d", 0.1467, 0.3076, 0.0436], ["O", "8d", 0.2442, 0.0343, 0.9154]], "relaxed_in": "r²SCAN", "starting_structure": "a measured one from the Crystallography Open Database"}, "ground_state": {"method": "r²SCAN", "program": "our DFT code", "energy_above_hull_meV_per_atom": 8, "magnetic_order": "none"}, "notes_on_the_results": {"notes": ["VASP then ran HSE06 on two of the defect's structures and on the perfect cell, with the atoms held. Those are the states that were stable in r²SCAN or might become so, with any other spin that lay lowest in PBEsol but that neither of the two could hold, and the hybrid hasn't tested any other charge. The valence-band top is the perfect cell's highest level, moved by r²SCAN's step from its k-point to the true top, and the gap of 3.7 eV is HSE06's by our DFT code. These values leave out spin–orbit coupling, which narrows the ground state's gap by 0.16 eV.", "The study in r²SCAN has these doubts. An electron traps itself beside it by 0.64 eV, and in the perfect crystal by 0.60 eV, so the defect hardly binds it, and the energy and levels at a charge of 0 aren't counted. The hybrid ran only on its structures, so a level beside a charge of 0 isn't settled here either.", "As the Fermi level rises through the gap, the defect's charge seems to go from +1 to 0. (+1/0) isn't settled, and came out 2.76 eV above the valence-band top and 0.97 eV below the conduction-band bottom. No negative state was found to be stable in the gap (but no starting structure put a second electron into the first one's distortion).", "Counting from the valence-band top, the study from r²SCAN's energies, in the same gap, has (+1/0) at 3.09 eV. That study's energy at a charge of 0 isn't plain r²SCAN's, whose self-interaction tends to spread a carrier. The trapped electron's energy is taken from its orbital, as calculated in the same structure without that carrier. Not all of that study's levels are settled.", "At a charge of +1, it has 4 O at 1.74 to 1.82 Å, where V had 4 O at 1.67 to 1.78 Å. At a charge of 0, with one unpaired electron and 85% of the atoms' spin on one V, it has 4 O at 1.75 to 1.82 Å, where V had 4 O at 1.67 to 1.78 Å.", "At a charge of 0, HSE06 leaves a force of 0.9 eV/Å, net of any in the perfect cell, on an atom, so that state might gain up to some tenths of an eV by relaxing. With self-interaction taken out, the study in r²SCAN traps an electron 0.64 eV from the conduction-band bottom, at a charge of 0. Methods can differ by half an eV or more on such a carrier, even on one structure.", "Where Mo has a partly filled d or f shell, its levels are less sure, since its structures and spins come from semilocal functionals, and a hybrid too can misplace such a shell. At a charge of −1 the extra electrons spread widely from each of the search's usual starting structures that settled in PBEsol, whose conduction band lies too low. So four distorted starting structures were relaxed again at a k-point where that band lies 0.09 eV higher. None gave a settled structure with those electrons localised in the gap. A DX centre isn't ruled out.", "The remaining notes are on the crystal's structure and ground state.", "The crystal lies 8 meV per atom above another structure of this formula, one from the Materials Project in space group I4_1/a.", "Without spin–orbit coupling, a wide gap in r²SCAN of an oxide of Bi is typically within about 10% of the measured edge of absorption."]}, "run_times": {"this_property": ["Our DFT code, r²SCAN single point (24 atoms, 32 k-points): 13 s on 4 vCPUs (Intel Xeon 6975P-C).", "Our DFT code, HSE06 single point with band energies (24 atoms, 36 k-points, bands at 6 k-points): 3.5 min on 16 vCPUs (AMD EPYC).", "Our DFT code, r²SCAN single point with band energies (24 atoms, 64 k-points, bands at 4 k-points): 14 s on 4 vCPUs (AMD EPYC 9R45).", "Our DFT code, r²SCAN DFPT Γ-point phonons, permittivity and Born charges with their ground state (24 atoms, 48 k-points, further k-points of its own for the field's response): 6.5 min on 16 vCPUs (Intel Xeon).", "Our DFT code, r²SCAN DFPT Γ-point phonons with their ground state (24 atoms, 192 k-points): 4.4 min on 16 vCPUs (Intel Xeon).", "pydefect, finite-size charge corrections, 19 runs: 2 to 6 s each on 4 vCPUs (AMD EPYC), summing to 62 s.", "Its runs, timed or not, include those on the perfect crystal, and the semilocal search for the defect's structures."]}}